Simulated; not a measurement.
{"formula": "HfFeAs", "space_group": "P4/nmm", "property": "magnetocrystalline anisotropy and orbital moments", "method": {"name": "r²SCAN with spin–orbit coupling, in the projected form, by second variation, summed by tetrahedra", "program": "dft", "known_error": "On 20 ferromagnetic metals in our tests, given their measured structures and orders, it had the measured easy direction for 16 and the anisotropy constant within a factor of two for 10, but another order can reverse its sign. r²SCAN has no unique form for spins that can tilt. On 60 random magnets with small cells, in the DFT code but with smearing, older PAW data and coarser k-meshes, the spin–orbit part in its multicollinear form, which we trust less, differed from the projected form's by a median of 21%, and had the other sign for 6. In the projected form, second variation came within 10% of self-consistent runs for 56 of the 58 of those that had both."}, "notes": ["These values belong to the calculated collinear order, which may well not be the real one, and another order would have others.", "With so heavy an element, second variation can be a third off a self-consistent result.", "The anisotropy is for 0 K, and includes the dipolar energy. We haven't tested the orbital moments against measurements.", "The remaining notes are on the crystal's structure and ground state.", "r²SCAN puts the magnetic metals Cr, Fe and Co too low in energy beside many of their compounds, so one that has been made can seem unstable, most of all where that element is among its competing phases.", "In square sheets of Fe in tetrahedra, r²SCAN gives moments that are too large, and often a gap. Real crystals with such sheets are mostly metals, with smaller moments or, as in FeSe and LiFeAs, no magnetic order.", "r²SCAN can give a metal moments that are too large, or that the real one lacks, and can choose the wrong order."], "structure": {"origin_choice": 2, "cell": {"a": 3.68, "c": 6.962}, "sites": [["Hf", "2c", 0.25, 0.25, 0.3583], ["Fe", "2a", 0.75, 0.25, 0], ["As", "2c", 0.25, 0.25, 0.7537]], "relaxed_in": "r²SCAN", "starting_structure": "a calculated one from the Alexandria database"}, "values": {"anisotropy_constant_MJ_per_m3": -7.24, "anisotropy_energy_meV_per_magnetic_atom": -2.1, "easy_plane_at_right_angles_to": "c", "direction_is_clear_of_the_k_point_error": true, "orbital_moments_μB": {"spins along c": {"Hf": -0.012, "Fe": 0.071, "As": -0.004}, "spins along a": {"Hf": -0.009, "Fe": 0.101, "As": -0.001}}}, "ground_state": {"method": "r²SCAN", "program": "dft", "energy_above_hull_meV_per_atom": 86, "magnetic_order": "antiferromagnetic"}, "notes_on_the_results": {"notes": ["In the calculated order, spins are parallel out to 5.82 Å, and opposed in all of the Fe–Fe pairs at 6.96 Å and in none at 7.36 Å. The real crystal's pattern can be another.", "Spin–orbit coupling is added to the collinear state by second variation. In r²SCAN the spin moments within atomic spheres are Hf ±0.08, Fe ±2.71 μB.", "The spins lie in the plane at right angles to c. Along c they cost 2.13 meV per magnetic atom more, so K = −7.24 MJ/m³, to within about 0.23 from the k-points and how they are summed.", "In meV per magnetic atom, the energy along a less that along c is made of −1.85 from spin–orbit coupling in second variation with smearing, −0.14 from removing the smearing and −0.14 from the dipolar fields between the atoms (without a sample's shape). Half the change in each element's spin–orbit energy is Hf −1.22, Fe −0.34, As −0.26. That splits what two elements cause together equally between them, and would add up to the first part if second order were exact.", "Orbital moments are means over a site's atoms, projected on orthogonalised (Löwdin) atomic orbitals, in second variation, and positive where parallel to the atom's spin.", "The dipolar part is summed over the spin density of the run without spin–orbit coupling. It leaves out each atom's field on itself, taking an atom to be all the points that lie nearest to it.", "In its projected form, r²SCAN sees the spin density only along the direction that is being tested, so a tilt of the spins away from that direction has no exchange field.", "The finest k-mesh has 1,600 points. The directions' energies are summed on it by tetrahedra, which have no smearing but converge more slowly with the k-mesh. The density, the spin and orbital moments and the elements' shares have a Gaussian smearing of 0.1 eV. The PAW data and the cutoff, of 561 eV, are the defaults of the DFT code."]}, "run_times": {"this_property": ["r²SCAN single point (12 atoms, 200 k-points, spin-polarised): 47 s on 4 vCPUs (Intel Xeon).", "NumPy and SciPy, dipolar sum over the spin density: 9 s on 4 vCPUs (Intel Xeon).", "r²SCAN single point with force-theorem magnetic anisotropy, continued from the converged state (12 atoms, 200 k-points, 1,600-point k-mesh for the non-self-consistent bands, spin-polarised): 11 min on 4 vCPUs (Intel Xeon).", "Together these used 46 vCPU-minutes."]}}